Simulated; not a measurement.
{"material": "amorphous Ge₃₈Ga₁₉Se₄₃", "nominal_atomic_percent": {"Ga": 19.0, "Ge": 38.0, "Se": 43.0}, "how_its_cells_were_made": "A learned potential (a NEP) cooled 6 melts of about 100 atoms (starting temperature 1200 K) at 0.7 K/ps, under 0.3 GPa, and another, PET-MAD, annealed them. VASP, in r²SCAN+rVV10 without spin, then relaxed each glass's atoms and volume at 0 K. The melts were cooled under a load, which was chosen to bring six trial glasses near their measured densities. So fast a quench leaves more disorder than a real glass has, and the composition may really crystallise or unmix.", "cell": "Number 2 of 6. One cell's values scatter about the glass's.", "atoms_in_the_cell": {"Ga": 20, "Ge": 39, "Se": 44}, "structure": {"method": "A learned potential's quench, last relaxed in r²SCAN+rVV10 by our DFT code.", "cubic_cell_side_angstrom": 13.7, "positions_angstrom": {"Ga": [[10.38, 3.2, 9.52], [0.58, 7.18, 0.83], [11.85, 10.64, 8.05], [9.63, 7.01, 8.99], [4.05, 5.64, 5.58], [4.77, 11.53, 8.37], [6.71, 11.55, 11.47], [6.93, 4.64, 7.68], [3.08, 5.87, 9.22], [7.11, 1.09, 13.19], [4.11, 0.46, 11.07], [4.17, 13.62, 3.25], [1.15, 13.21, 8.97], [2.73, 3.13, 1.45], [9.41, 5.26, 12.36], [9.53, 11.29, 0.44], [10.92, 8.11, 5.4], [13.62, 3.02, 8.55], [0.6, 0.27, 1.85], [4.08, 8.45, 1.34]], "Ge": [[2.01, 8.25, 4.31], [4.0, 8.11, 5.88], [12.09, 6.8, 3.62], [0.65, 1.89, 12.12], [9.45, 6.24, 2.26], [9.05, 3.82, 1.51], [5.01, 3.71, 1.88], [6.75, 2.7, 11.38], [2.35, 10.33, 10.36], [10.08, 0.38, 3.36], [7.91, 2.85, 9.23], [11.96, 8.97, 11.77], [11.92, 0.6, 6.72], [1.16, 3.61, 3.35], [0.05, 7.45, 7.77], [11.6, 11.93, 3.73], [10.55, 2.92, 3.19], [10.62, 13.38, 11.57], [0.29, 6.82, 5.3], [7.0, 6.53, 2.47], [12.58, 4.48, 2.76], [7.01, 2.4, 1.5], [7.51, 0.42, 8.84], [2.68, 5.98, 11.86], [7.59, 0.7, 3.12], [1.73, 10.48, 3.04], [4.86, 10.22, 4.52], [1.55, 4.03, 13.15], [7.84, 9.36, 7.2], [6.7, 1.51, 5.19], [9.43, 10.64, 8.66], [7.45, 13.32, 6.57], [5.66, 4.96, 3.86], [7.3, 3.9, 5.35], [5.9, 5.55, 0.46], [0.62, 13.54, 5.77], [7.69, 8.21, 12.08], [8.62, 12.42, 10.24], [6.21, 11.09, 6.45]], "Se": [[11.5, 11.26, 12.73], [6.19, 12.49, 2.66], [0.67, 5.23, 9.12], [2.88, 0.64, 1.26], [7.28, 7.03, 8.51], [12.48, 2.16, 10.5], [4.35, 1.64, 4.9], [1.65, 4.71, 5.47], [7.42, 10.26, 13.42], [12.88, 1.31, 0.27], [5.37, 13.09, 12.81], [4.29, 2.83, 11.28], [13.26, 9.75, 9.83], [9.57, 7.31, 13.56], [1.16, 7.8, 12.29], [11.54, 3.03, 7.25], [4.44, 4.42, 7.73], [5.14, 10.11, 10.31], [10.78, 5.46, 10.41], [13.14, 5.07, 0.42], [3.01, 10.53, 1.03], [2.78, 12.09, 4.58], [1.97, 12.93, 11.23], [2.29, 11.31, 7.98], [0.11, 1.45, 3.96], [11.2, 6.63, 7.28], [4.66, 7.29, 12.98], [5.02, 0.24, 8.83], [6.11, 8.75, 2.6], [10.11, 3.2, 13.14], [9.81, 13.24, 5.85], [8.62, 8.66, 5.12], [9.7, 8.98, 10.45], [2.96, 8.07, 8.15], [9.58, 4.45, 4.85], [13.56, 11.68, 1.97], [12.38, 12.95, 8.78], [9.25, 13.68, 0.02], [12.67, 8.45, 1.98], [2.58, 6.82, 2.35], [9.77, 10.66, 2.7], [12.6, 9.86, 5.88], [1.6, 1.47, 7.6], [6.96, 5.07, 11.95]]}}, "density": {"method": "The volume that VASP's r²SCAN+rVV10 gave after the learned potential's quench.", "known_error": "It was about 4% under the measured density in 32 chalcogenide glasses and films.", "g_per_cm3": 4.97}, "thermal_conductivity": {"method": "Calculated by the harmonic theory of Allen and Feldman, in r²SCAN+rVV10 without spin, by our plane-wave PAW DFT code. That relaxed the cell's atoms again at its volume, to 0.003 eV/Å, and found its force constants by perturbation theory, at 420 eV and Γ. They were interpolated to 4×4×4 wavevectors. The long-ranged forces of the Born charges are left out in this cell, where the filled and empty levels at that k-point, which may be a defect's, lie within 0.5 eV, and the levels there are smeared by 0.05 eV. A mode's diffusivity sums its couplings to the others by the heat flux, and we gave that sum's delta function a Gaussian's standard deviation of 0.47 meV, which is four spacings of the lower half of the modes. The modes have Bose–Einstein statistics, and the structure is frozen at every temperature. Anharmonicity, the long free paths of sound waves, any electrons' heat and a film's interfaces are left out.", "known_error": "It usually reads low, and it failed its check on changes. For about 35 chalcogenide glasses and films at room temperature, it gave a median of about 0.75 of the measured value, and 0.6 to 1.15 for eight in ten. Most bulk selenides read about 0.7, as did Ge₂Sb₂Te₅, the best-measured film, while one laboratory's films and two Te-rich glasses mostly read high. It followed the changes among bulk Ge–Ga–Se glasses, but among like tellurides it did worse than assuming none. Other temperatures are unchecked, and many such glasses soften or crystallise below 600 K.", "at_300_k_w_per_m_k": 0.249, "along_x_y_and_z_at_300_k_w_per_m_k": [0.247, 0.25, 0.249], "by_temperature_w_per_m_k": {"100 K": 0.214, "150 K": 0.234, "200 K": 0.242, "250 K": 0.246, "300 K": 0.249, "400 K": 0.251, "500 K": 0.253, "600 K": 0.253}}, "run_times": ["r²SCAN+rVV10 relaxation, perturbation theory and Allen–Feldman sums in our DFT code (103 atoms): 2,815 s on 16 vCPUs (AMD EPYC)."]}